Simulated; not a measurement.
{"formula": "Sr3GdSb3", "space_group": "Cc", "property": "relaxed structure and formation energy", "method": {"name": "r²SCAN+rVV10", "program": "dft"}, "notes": ["A learned potential took the relaxation's first steps, and DFT finished it. No distortion of lower symmetry was looked for, except any that an order of spins or orbitals brings, so the crystal may be unstable against one.", "The values with spin–orbit coupling rest on a further run, with no atom moved and the spins started along c. All the others leave it out.", "The hull is built from a list of measured and predicted phases of these elements, in the same method. Most of those were relaxed by a learned potential and then loosely by DFT, which in a few left the potential's cell as it was.", "A label such as Sr1 counts that element's sites, in the structure's order.", "Our list of phases has no other structure of this formula, so none was compared.", "Without spin–orbit coupling, a narrow gap in r²SCAN+rVV10 of a compound of Sb, Te, Hg or Tl can be too wide as well as too narrow.", "With spin–orbit coupling a gap in r²SCAN+rVV10 is usually too narrow, so it needn't be nearer the real one than the gap without.", "r²SCAN+rVV10 can choose the wrong magnetic order, or give one to a crystal that really has none."], "values": {"formation_energy_eV_per_atom": -1.301, "energy_above_hull_meV_per_atom": 0, "cohesive_energy_eV_per_atom": 3.94, "band_gap_eV": 0.87, "gap_is_direct": false, "least_direct_gap_eV": 1.01, "density_g_per_cm3": 5.6, "volume_Å3_per_atom": 33.27, "magnetic_order": "antiferromagnetic", "kind_of_order_is_decided_in_this_method": true, "net_moment_μB_per_formula_unit": 0.0, "formation_energy_with_spin_orbit_eV_per_atom": -1.302, "band_gap_with_spin_orbit_eV": 0.68, "dimensions_of_bonding": 3, "is_polar": true, "nearest_neighbours_Å": {"Gd–Sb": 3.12, "Sr–Sb": 3.23}, "neighbours": {"Sr1 and Sr2": "6 Sb at 3.23 to 3.64 Å, 2 Sr at 3.71 to 3.73 Å and 1 Gd at 3.80 to 3.81 Å", "Sr3": "6 Sb at 3.23 to 3.55 Å, 2 Sr at 3.73 Å and 1 Gd at 3.82 Å", "Gd": "6 Sb at 3.12 to 3.52 Å and 3 Sr (1 at 3.80, 1 at 3.81 and 1 at 3.82 Å)", "Sb1 and Sb2": "2 Gd at 3.12 to 3.41 Å and 6 Sr at 3.26 to 3.64 Å", "Sb3": "6 Sr at 3.23 to 3.56 Å and 2 Gd at 3.46 and 3.52 Å"}, "lowest_mixture_of_other_formulas": [{"formula": "Sr3Sb2", "space_group": "Pnma", "share_of_atoms": 0.714, "formation_energy_eV_per_atom": -1.257, "structure_is_by_analogy": true}, {"formula": "GdSb", "space_group": "Fm-3m", "share_of_atoms": 0.286, "formation_energy_eV_per_atom": -1.355, "structure_is_from": "the Materials Project"}], "energy_above_that_mixture_meV_per_atom": -16}, "structure": {"cell": {"a": 9.779, "b": 13.711, "c": 8.469, "beta": 124.89}, "sites": [["Sr", "4a", 0, 0.0005, 0], ["Sr", "4a", 0.1027, 0.2484, 0.2142], ["Sr", "4a", 0.3127, 0.181, 0.8472], ["Gd", "4a", 0.0655, 0.429, 0.8516], ["Sb", "4a", 0.2353, 0.3851, 0.6016], ["Sb", "4a", 0.3259, 0.0585, 0.4872], ["Sb", "4a", 0.4267, 0.3091, 0.2232]], "relaxed_in": "r²SCAN+rVV10", "before_relaxation": {"source": "a guess, made by putting other elements into another crystal's structure, and relaxing or resizing it with learned potentials", "space_group": "Cc", "cell": {"a": 9.858, "b": 13.824, "c": 8.547, "beta": 124.95}, "sites": [["Sr", "4a", 0, 0.0004, 0], ["Sr", "4a", 0.1043, 0.2485, 0.2184], ["Sr", "4a", 0.3112, 0.1812, 0.8471], ["Gd", "4a", 0.0649, 0.4281, 0.8514], ["Sb", "4a", 0.2319, 0.3862, 0.6024], ["Sb", "4a", 0.328, 0.0587, 0.4897], ["Sb", "4a", 0.4258, 0.3093, 0.223]]}}, "notes_on_the_results": {"notes": ["The formation energy is relative to fcc Sr (ferromagnetic in r²SCAN+rVV10, unlike the real metal; the moments lower that metal by about 8 meV per Sr atom), ferromagnetic hcp Gd and rhombohedral Sb.", "The relaxed crystal is itself among the listed phases, one built by analogy with a form of Eu₃DySb₃.", "The band gap is indirect, from Γ to a point near k = (0.29, 0.5, 0.31). The least direct gap lies at Γ. Here k is in the reciprocal axes of the conventional cell."], "on_the_method": {"known_error": "On compounds with a large volume per atom in our tests, it missed measured formation enthalpies by 0.06 eV per atom and volumes by 1.7% on average. Its competing phases and elements may have used any of our builds. Put on one zero, their energies agreed within 0.13 meV per atom in nine of ten, but about one magnetic run in fifty ended in another state."}}, "run_times": {"relaxation_and_ground_state": ["The learned potential PET-OMat, first guess at the structure, which DFT may not use (14 atoms): 8 s on 4 vCPUs (AMD EPYC).", "r²SCAN+rVV10 single point, 15 runs (spin-polarised): from 11 s (14 atoms, 45 k-points, light settings) to 54 s (28 atoms, 32 k-points, light settings) on 16 vCPUs, summing to 7.1 min.", "r²SCAN+rVV10 relaxation (14 atoms, 45 k-points, spin-polarised, 4 steps): 24 s on 16 vCPUs (AMD EPYC).", "r²SCAN+rVV10 single point with band energies, 3 runs (14 atoms, spin-polarised): from 37 s (3×3×3 k-mesh, bands at 17 k-points) to 93 s (90 k-points, bands at 134 k-points) on 16 vCPUs (Intel Xeon), summing to 3.5 min.", "r²SCAN+rVV10+SOC single point with band energies, 2 runs (14 atoms, 3×3×3 k-mesh): 52 s (bands at 17 k-points) and 65 s (with a search for the band edges over many further k-points) on 16 vCPUs.", "Together these used 3.5 vCPU-hours."]}}